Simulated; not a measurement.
{"property": "core-level binding energies and their shifts (XPS)", "surface": "bare α-Al₂O₃(0001)", "species": "benzotriazole (benzotriazole), adsorbed whole. 1 of its N is bonded to 1 Al of the surface. It donates 1 hydrogen bond.", "structure_from": "r²SCAN+rVV10 in our DFT code relaxed it, after a search with a learned potential. It's the lowest structure found in which the adsorbate stays whole, and its reactions, which may lead lower, weren't searched for. In that functional it lies at -2.06 eV from the clean slab and the free adsorbate.", "series": ["Core levels after adsorption of aromatic rings on bare α-Al₂O₃(0001), changing the ring", "Core levels after adsorption of benzotriazole on bare oxides, changing the oxide", "Core levels after adsorption of benzotriazole on α-Al₂O₃(0001), changing how the surface is ended"], "slab": "The slab was cut from the bulk crystal, with 4 Al–O₃–Al layers, of which the lowest is held. Its back is bare and relaxed. Here its cell has 56 Al, 84 O, 6 C, 3 N and 5 H in all, on 1.37 nm², which makes 0.73 of the added species per nm².", "definition": "A binding energy is the energy that takes one electron out of that atom's core shell, with the other electrons relaxed and the nuclei held, as in the main line of an X-ray photoelectron spectrum (XPS). It counts from the clean face's vacuum level, with the substrate's own lines held where they are on the clean face, as spectra are aligned in practice. A measured spectrum counts from the sample's Fermi level, and so lies several eV lower, so it's the distances between the lines here, the substrate's included, that compare with one. A shift is this line less the other, so that a positive one is a higher binding energy. Its initial-state part is the change in the depth of the shell's Kohn–Sham level without a hole, and its final-state part is the rest, which is negative where the hole is better screened. Satellites, multiplets and vibrations are left out.", "method": "Plane-wave PAW DFT in VASP 6.6.1, in r²SCAN, HSE06 and PBEsol, all on that one structure, with a cutoff of 450 eV, real-space projectors, Gaussian smearing of 0.05 eV, the Γ point, and the Coulomb kernel cut off across the vacuum. The PAW files are Al_GW, O, C, N_GW and H. Each energy is the difference of two self-consistent total energies, with and without the hole (ΔSCF). The hole is spherical and has no spin, and the rest of the core is frozen. The runs have no spin. The electron leaves the slab. Our own classical correction turns the thin slab, with a hole in every cell, into a thick solid with one hole. It treats the hole as a charge in a layered dielectric (after Komsa and Pasquarello, Phys. Rev. Lett. 110, 095505, 2013), whose permittivity is the slab's own answer to a field in r²SCAN. With a hole the bands' fillings are held, with few or no empty bands, so VASP's warnings of too few bands and of their order are expected. The energy is minimised until a step gains under 3 meV, or for at most 16 steps (twice, if those still gain over 30), in PBEsol from the ground state's orbitals, and then in each other functional from the last one's. That aims at the state which grows out of the ground state, though where the hole pulls an empty level down, electrons can drift into it. Charges are Bader's, from critic2, and count the hole's own. They're only a rough guide to a shift, since a hole makes its atom's basin swell, and the border between two atoms of one element moves easily. So a species' gain of Bader electrons overstates what the hole draws from the slab, most of all where its atom is bonded to the surface. A bond here is a distance within about 0.4 Å of the sum of two covalent radii.", "scale": "The calculation gives only differences, so each functional is made to match one measured line of each element, which no shift depends on: N 1s at 405.52 eV in NH3 gas (as given by Jana and Herbert, 2023); C 1s at 290.84 eV in CH4 gas (as given by Wang and Chong, 2025); Al 2p3/2 at 72.7 eV from the Fermi level in aluminium (as given by Preobrajenski et al., 2021), with HSE06 made to match r²SCAN on AlCl3 gas instead; O 1s at 539.9 eV in H2O gas (as given by Ozaki et al., 2016). ", "known_errors": "Our lab check was on OH, water and small molecules on oxides, half of them on TiO₂. r²SCAN missed 14 measured shifts between two lines of one element in one sample by 0.30 eV on average, or 11% of their mean size (HSE06 by 0.31 eV and PBEsol by 0.29 eV), and by 1.1 at most, and had the right sign in 14 of the 14 of 0.2 eV or more. It missed 4 distances between lines of unlike elements by 0.34 eV on average, or 0.16% (HSE06 by 0.26 eV and PBEsol by 0.53 eV), and by 0.5 at most. That met our own marks. It had no case like this one, with such a species on this sort of substrate, so these values' errors may be larger. The scale of Al is set in a metallic crystal, and carries over to other materials less well. On such scales r²SCAN's binding energies of gases were off from measurements by -0.1 to +0.1 eV for Sn, -1.2 to -0.3 eV for Ti, -1.1 to -0.3 eV for Cr, +0.3 to +0.4 eV for Fe and +0.2 to +0.9 eV for Co (at most 0.3%), and no other element was tested. A distance between such a line and another element's has that error too, and shifts between like compounds should be surer. On the molecules by which we chose the PAW files, r²SCAN's shifts differed on average from those of all-electron PySCF, whose whole core relaxes, by 0.04 eV for N (1%; 8 molecules; 0.02 eV in the final-state part alone), 0.05 eV for C (1%; 10 molecules; 0.03 eV in the final-state part alone), 0.15 eV for Al (6%; 6 molecules; 0.09 eV in the final-state part alone) and 0.03 eV for O (2%; 8 molecules; 0.05 eV in the final-state part alone). In tests on a few insulators and semiconductors, a line moved by 0.03 eV on average and 0.16 at most with the holes twice as far apart, at the same coverage (21 holes, in PBEsol); by 0.03 eV on average and 0.10 at most with a thicker slab (9 holes, in PBEsol); by 0.01 eV on average and 0.08 at most with a finer k-mesh (15 holes, in PBEsol); by 0.03 eV on average and 0.13 at most with a cutoff of 600 eV and exact projectors (9 holes, in r²SCAN). Between our thin slabs of one compound, the distance of the substrate's own lines from each other varies by up to about 0.4 eV (0.7 in SrTiO₃). No shift of a surface species from a free molecule was checked against measurements, and such a one also has the error of the face's vacuum level. The lines are for this coverage, and include the field of the species in the other cells. In three PBEsol tests outside metals, a quarter of the coverage moved a line by 0.14 to 0.37 eV, or 14 to 27% of the species' change to the vacuum level. A line also depends on its structure: bonds 0.02 Å shorter moved one molecule's Hf 4f by 0.22 eV.", "substrate": {"about": "Its own lines are of a hole on one atom near the clean slab's middle, which is only 3 Å under its outermost atoms, moved by their initial-state shifts to the mean of that element's atoms there.", "binding_energy_eV": {"Al 2p3/2": {"r²SCAN": 78.69, "HSE06": 78.57, "PBEsol": 78.47}, "O 1s": {"r²SCAN": 535.34, "HSE06": 535.24, "PBEsol": 535.46}}, "electronic_permittivity_in_the_slab's_middle_in_r²SCAN": 3.2, "change_of_the_vacuum_level_from_the_clean_face's_in_r²SCAN_eV": -0.38}, "lines": [{"line": "N 1s", "atom": "N1", "which_is": "N in benzotriazole, bonded to 2 N, and to Al of the surface", "atoms_like_it_with_itself": 1, "bond_lengths_ang": {"N": [1.3, 1.35], "surface Al": [1.97]}, "height_over_the_clean_face's_outermost_heavy_atom_ang": 2.2, "binding_energy_eV": {"r²SCAN": 406.32, "HSE06": 406.43, "PBEsol": 406.39}, "shifts": [{"from": "free benzotriazole's N bonded to 2 N", "eV": {"r²SCAN": 0.16, "HSE06": 0.13, "PBEsol": 0.16}, "initial-state_part_in_r²SCAN_eV": 1.18, "final-state_part_in_r²SCAN_eV": -1.02}], "in_r²SCAN": {"bader_charge_without_and_with_the_hole_e": [-0.35, -0.55], "species'_gain_of_bader_electrons_with_the_hole": 0.1, "correction_for_the_hole's_images_already_included_eV": 2.76}}, {"line": "C 1s", "atom": "C2", "which_is": "C in benzotriazole, bonded to N and 2 C", "atoms_like_it_with_itself": 1, "bond_lengths_ang": {"N": [1.36], "C": [1.4, 1.41]}, "height_over_the_clean_face's_outermost_heavy_atom_ang": 4.3, "binding_energy_eV": {"r²SCAN": 290.91, "HSE06": 291.0, "PBEsol": 290.99}, "shifts": [{"from": "free benzotriazole's C bonded to N and 2 C (the one at 291.17 eV in r²SCAN, 1.38, 1.40 and 1.41 Å from its heavy neighbours)", "eV": {"r²SCAN": -0.27, "HSE06": -0.24, "PBEsol": -0.3}, "initial-state_part_in_r²SCAN_eV": 0.52, "final-state_part_in_r²SCAN_eV": -0.79}], "in_r²SCAN": {"bader_charge_without_and_with_the_hole_e": [0.44, -0.8], "species'_gain_of_bader_electrons_with_the_hole": 0.09, "correction_for_the_hole's_images_already_included_eV": 2.82}}, {"line": "C 1s", "atom": "C3", "which_is": "C in benzotriazole, bonded to N and 2 C", "atoms_like_it_with_itself": 1, "bond_lengths_ang": {"N": [1.35], "C": [1.4, 1.41]}, "height_over_the_clean_face's_outermost_heavy_atom_ang": 3.5, "binding_energy_eV": {"r²SCAN": 291.3, "HSE06": 291.41, "PBEsol": 291.36}, "shifts": [{"from": "free benzotriazole's C bonded to N and 2 C (the one at 291.79 eV in r²SCAN, 1.36, 1.39 and 1.41 Å from its heavy neighbours)", "eV": {"r²SCAN": -0.49, "HSE06": -0.47, "PBEsol": -0.52}, "initial-state_part_in_r²SCAN_eV": 0.33, "final-state_part_in_r²SCAN_eV": -0.82}], "in_r²SCAN": {"bader_charge_without_and_with_the_hole_e": [0.31, -0.77], "species'_gain_of_bader_electrons_with_the_hole": 0.1, "correction_for_the_hole's_images_already_included_eV": 2.8}}, {"line": "N 1s", "atom": "N4", "which_is": "N in benzotriazole, bonded to H, N and C", "atoms_like_it_with_itself": 1, "bond_lengths_ang": {"H": [1.08], "N": [1.35], "C": [1.35]}, "hydrogen_bonds": ["donated to O, 1.58 Å from the H"], "height_over_the_clean_face's_outermost_heavy_atom_ang": 2.2, "binding_energy_eV": {"r²SCAN": 405.87, "HSE06": 405.95, "PBEsol": 405.9}, "shifts": [{"from": "free benzotriazole's N bonded to H, C and N", "eV": {"r²SCAN": -1.05, "HSE06": -1.03, "PBEsol": -1.08}, "initial-state_part_in_r²SCAN_eV": 0.11, "final-state_part_in_r²SCAN_eV": -1.16}], "in_r²SCAN": {"bader_charge_without_and_with_the_hole_e": [-0.86, -0.91], "species'_gain_of_bader_electrons_with_the_hole": 0.14, "correction_for_the_hole's_images_already_included_eV": 2.72}}, {"line": "N 1s", "atom": "N5", "which_is": "N in benzotriazole, bonded to N and C", "atoms_like_it_with_itself": 1, "bond_lengths_ang": {"N": [1.3], "C": [1.36]}, "height_over_the_clean_face's_outermost_heavy_atom_ang": 3.4, "doubt": "Its energy was slow to settle, probably as electrons drifted into a level that the hole pulls down. So every functional's value may include some or all of that transfer, and a measured line may be split, or lie higher. ", "binding_energy_eV": {"r²SCAN": 404.98, "HSE06": 405.13, "PBEsol": 405.02}, "shifts": [{"from": "free benzotriazole's N bonded to N and C", "eV": {"r²SCAN": -0.2, "HSE06": -0.18, "PBEsol": -0.24}, "initial-state_part_in_r²SCAN_eV": 0.82, "final-state_part_in_r²SCAN_eV": -1.02}], "in_r²SCAN": {"bader_charge_without_and_with_the_hole_e": [-0.56, -0.7], "species'_gain_of_bader_electrons_with_the_hole": 0.14, "correction_for_the_hole's_images_already_included_eV": 2.75}}, {"line": "C 1s", "atom": "C6", "which_is": "C in benzotriazole, bonded to H and 2 C", "atoms_like_it_with_itself": 4, "bond_lengths_ang": {"H": [1.08], "C": [1.38, 1.41]}, "height_over_the_clean_face's_outermost_heavy_atom_ang": 5.5, "doubt": "Its energy was slow to settle, probably as electrons drifted into a level that the hole pulls down. So every functional's value may include some or all of that transfer, and a measured line may be split, or lie higher. ", "binding_energy_eV": {"r²SCAN": 290.21, "HSE06": 290.3, "PBEsol": 290.25}, "shifts": [{"from": "free benzotriazole's C bonded to H and 2 C (the mean of 4 such atoms, at 290.61 eV in r²SCAN, which lie from 290.48 to 290.77)", "eV": {"r²SCAN": -0.4, "HSE06": -0.36, "PBEsol": -0.44}, "initial-state_part_in_r²SCAN_eV": 0.34, "final-state_part_in_r²SCAN_eV": -0.74}], "in_r²SCAN": {"bader_charge_without_and_with_the_hole_e": [0.06, -1.23], "species'_gain_of_bader_electrons_with_the_hole": 0.11, "range_of_the_like_atoms'_initial-state_shifts_from_this_one_eV": [-0.1, 0.04], "correction_for_the_hole's_images_already_included_eV": 2.86}}, {"line": "Al 2p3/2", "atom": "Al7", "which_is": "surface Al bonded to 3 O, and to N of the species", "atoms_like_it_with_itself": 1, "bond_lengths_ang": {"O": [1.71, 1.73, 1.73], "species N": [1.97]}, "height_over_the_clean_face's_outermost_heavy_atom_ang": 0.4, "binding_energy_eV": {"r²SCAN": 78.3, "HSE06": 78.24, "PBEsol": 78.21}, "shifts": [{"from": "the substrate's own line", "eV": {"r²SCAN": -0.39, "HSE06": -0.33, "PBEsol": -0.27}, "initial-state_part_in_r²SCAN_eV": -0.66, "final-state_part_in_r²SCAN_eV": 0.27}], "in_r²SCAN": {"bader_charge_without_and_with_the_hole_e": [2.48, 2.95], "correction_for_the_hole's_images_already_included_eV": 2.43}}], "agreement_of_the_functionals": {"shifts_whose_sign_they_agree_on": 7, "shifts_whose_sign_they_disagree_on": 0, "their_mean_span": "0.06 eV, or 15% of the shifts' mean size"}, "clean_face's_top_atoms'_binding_energies_in_r²SCAN_eV": ["Al bonded to 3 O, 0.0 Å deep: 79.04", "Al bonded to 6 O, 1.0 Å deep: 78.19", "Al bonded to 6 O, 1.3 Å deep: 78.65"], "structure": {"about": "In Å, with z along the outward normal. The atoms with lines are numbered, and the rest of the species and the slab's nearest atoms follow.", "cell_ang": [[12.576, 0.0, 0.0], [-6.288, 10.891, 0.0], [0.0, 0.0, 25.0]], "atoms": ["N1 0.00 0.00 0.00", "C2 0.22 0.50 2.06", "C3 1.08 1.35 1.33", "N4 0.91 0.99 0.04", "N5 -0.43 -0.32 1.18", "C6 1.78 2.38 3.32", "Al7 -0.41 -0.51 -1.85", "C 0.92 1.54 4.06", "C 1.88 2.31 1.95", "C 0.13 0.59 3.45", "H 0.88 1.65 5.14", "H 2.37 3.11 3.86", "H 2.54 2.96 1.39", "H 1.34 1.33 -0.88", "H -0.54 -0.06 4.01", "O 1.90 1.54 -2.34", "O -1.68 -1.56 -2.34", "O 1.13 -1.09 -2.38", "O -0.67 1.10 -2.41", "Al 2.26 -0.01 -3.20", "Al 0.47 2.05 -3.50", "O 0.27 3.56 -2.34", "Al 3.21 2.60 -2.77", "Al -1.29 -3.07 -3.20", "Al -2.18 1.55 -3.22", "O -3.31 0.46 -2.34", "O 0.22 -3.51 -2.34", "O -0.19 -2.15 -4.51", "O -1.93 0.12 -4.52", "O 0.92 0.50 -4.53", "Al -3.07 -1.02 -3.48", "Al 1.38 -2.56 -3.49", "O 3.80 -0.41 -2.35", "Al -0.41 -0.51 -5.36"]}, "run_times": ["the ground state of a slab in VASP, in PBEsol and then r²SCAN and then HSE06, with its answer to a field (154 atoms): 2,030 s on 16 vCPUs (AMD EPYC).", "a core hole of a slab in VASP, in PBEsol and then r²SCAN and then HSE06, 7 runs (154 atoms): 951 to 2,229 s each on 16 vCPUs (AMD EPYC, Intel Xeon)."]}